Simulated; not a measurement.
{"formula": "Al2Te2Se", "space_group": "Imm2", "property": "lattice thermal conductivity", "of": {"temperature_K": 300}, "method": {"name": "the phonons' Boltzmann equation with three-phonon, four-phonon and isotope scattering, and wave-like tunnelling between branches, on forces from r²SCAN+rVV10", "program": "The DFT code, phono3py 4.13 and FourPhonon 1.3, with our own scripts for the force constants", "known_error": "In our test of r²SCAN near 300 K on 44 crystals that are bonded in three dimensions, it lay typically 13% above single crystals' measured values and 50% above polycrystals', and one in ten was off by a factor of 2."}, "notes": ["The crystal is taken as perfectly ordered, and any mixing of its elements on one kind of site, as in a solid solution, would usually lower the conductivity, and greatly if their masses differ widely.", "The conductivity is a mean over directions, for the perfect lattice as it is at 0 K, whether or not that survives to this temperature.", "The force constants were fitted to the forces in 218 randomly displaced supercells, with Born charges found by perturbation theory with r²SCAN.", "The strongest bonds set the cubic forces' share, which says little of a loosely held atom.", "The carriers' medians are weighted by the heat that each mode carries, and that of the free path needn't be the product of the other two. These medians follow whichever modes still carry the heat, so more scattering can raise them.", "The carriers' speed along a direction is only its part that way, and the figures that name no direction are of the mean.", "Branches are counted from the lowest at each wavevector.", "The phonons' mesh has 3,094 wavevectors, and a listed mode's share of the heat is that of all its equivalent wavevectors together. The modes nearest Γ also stand for the longer waves that the mesh misses, so their shares, and those of the lowest frequencies, depend on the mesh. The four-phonon rates are sampled at random, so the lifetime and share of a mode that is scattered mostly that way can be far off.", "Tunnelling between branches is in the conductivity, and is left out of the shares of the heat and of the medians.", "The grains' walls are taken to scatter every phonon. The values by axis within one grain include tunnelling.", "Wavevectors q are in the reciprocal axes of the conventional cell. After ≡ comes the shortest equivalent one.", "The values leave out spin–orbit coupling.", "The remaining notes are on the crystal's structure and ground state.", "The gap in r²SCAN+rVV10 is typically 20 to 30% too narrow, by our tests."], "caution": "Some of these results are doubtful; see the notes after them.", "structure": {"cell": {"a": 4.132, "b": 12.202, "c": 5.91}, "sites": [["Al", "4d", 0, 0.1529, 0], ["Te", "4d", 0, 0.3427, 0.2169], ["Se", "2a", 0, 0, 0.2362]], "relaxed_in": "r²SCAN+rVV10", "starting_structure": "a calculated one, made by putting other elements into a structure from the Materials Project or the Crystallography Open Database and relaxing it with the learned potential PET-OMat"}, "values": {"conductivity_W_per_m_K": 6.8, "conductivity_by_axis_W_per_m_K": {"a": 9.7, "b": 6.1, "c": 4.5}, "isotopically_pure_conductivity_W_per_m_K": 7.0, "conductivity_in_100_nm_grains_W_per_m_K": 4.2, "conductivity_by_axis_within_one_100_nm_grain_W_per_m_K": {"a": 6.1, "b": 3.7, "c": 2.7}, "frequency_below_which_heat_is_carried_in_100_nm_grains_cm-1": {"50%": 53, "90%": 100}, "percent_of_heat_by_the_lowest_three_branches_in_100_nm_grains": 64, "lattice_thermal_diffusivity_mm2_per_s": 5.3, "isochoric_heat_capacity_MJ_per_m3_K": 1.27, "heat_carriers": {"median_free_path_nm": 53, "median_speed_km_per_s": 1.8, "median_lifetime_ps": 28, "percent_of_heat_capacity_that_carries_half_the_heat": 2.9}, "heat_carriers_along_the_best_direction": {"median_speed_km_per_s": 1.5, "median_lifetime_ps": 26, "percent_of_heat_capacity_that_carries_half_the_heat": 2.2}, "heat_carriers_along_the_worst_direction": {"median_speed_km_per_s": 1.2, "median_lifetime_ps": 34, "percent_of_heat_capacity_that_carries_half_the_heat": 1.1}, "frequency_below_which_heat_is_carried_cm-1": {"50%": 43, "90%": 93}, "percent_of_heat_by_frequency_cm-1": {"0 to 20": 13, "20 to 40": 31, "40 to 60": 26, "60 to 80": 14, "80 to 100": 9, "100 to 120": 2, "over 120": 5}, "percent_of_heat_by_branch": {"1": 30, "2": 26, "3": 19, "4": 5, "5": 5, "6": 7, "7 to 15": 8}, "modes_that_carry_the_most_heat": [{"branch": 3, "at": "q = (1/17, 1/7, 0)", "equivalent_wavevectors": 4, "frequency_cm-1": 21, "speed_km_per_s": 3.5, "lifetime_ps": 93, "percent_of_heat": 1.0}, {"branch": 3, "at": "q = (1/17, 1/7, 1/13)", "equivalent_wavevectors": 8, "frequency_cm-1": 26, "speed_km_per_s": 3.3, "lifetime_ps": 56, "percent_of_heat": 1.0}, {"branch": 3, "at": "q = (0, 0, 1/13)", "equivalent_wavevectors": 2, "frequency_cm-1": 13, "speed_km_per_s": 2.9, "lifetime_ps": 200, "percent_of_heat": 0.9}, {"branch": 1, "at": "q = (1/17, 1/7, 1/13)", "equivalent_wavevectors": 8, "frequency_cm-1": 13, "speed_km_per_s": 1.8, "lifetime_ps": 160, "percent_of_heat": 0.9}, {"branch": 3, "at": "q = (0, 1/7, 1/13)", "equivalent_wavevectors": 4, "frequency_cm-1": 22, "speed_km_per_s": 3.9, "lifetime_ps": 59, "percent_of_heat": 0.8}, {"branch": 2, "at": "q = (1/17, 1/7, 1/13)", "equivalent_wavevectors": 8, "frequency_cm-1": 20, "speed_km_per_s": 2.8, "lifetime_ps": 61, "percent_of_heat": 0.8}, {"branch": 3, "at": "q = (0, 1/7, 0)", "equivalent_wavevectors": 2, "frequency_cm-1": 17, "speed_km_per_s": 4.2, "lifetime_ps": 97, "percent_of_heat": 0.8}, {"branch": 3, "at": "q = (1/17, 0, 0)", "equivalent_wavevectors": 2, "frequency_cm-1": 19, "speed_km_per_s": 3.9, "lifetime_ps": 84, "percent_of_heat": 0.7}], "heat_capacity_weighted_anharmonic_linewidth_percent_of_frequency": 0.82, "cubic_forces_at_classical_thermal_displacements_percent_of_harmonic": 18, "four_phonon_percent_of_heat_carrying_phonons_scattering": 18, "tunnelling_percent_of_conductivity": 1}, "ground_state": {"method": "r²SCAN+rVV10", "program": "dft", "energy_above_hull_meV_per_atom": 22, "magnetic_order": "none"}, "notes_on_the_results": {"notes": ["The conductivity would be 29% higher without four-phonon scattering, and 4% lower in the relaxation-time approximation.", "Our own correction for the longest sound waves, which phono3py's mesh samples poorly, gives 6% of the conductivity.", "By the fitted force constants, the lowest optical mode at Γ is 56 cm⁻¹, moving the atoms mostly along a, with 80% of its kinetic energy on Se and 18% on Te; and the lowest mode of the waves that double the cell, at the zone-boundary point q = (0, 0, 1) ≡ (0, 1, 0), is 30 cm⁻¹, moving the atoms mostly along a, with 84% of its kinetic energy on Te and 16% on Al. Under 40 cm⁻¹ the fit can be off by tens of cm⁻¹, and can hide a weak instability. A mode can be low because its atoms are heavy, so these shares needn't show which atom is held most loosely.", "A separate calculation of its harmonic spectrum, by frozen waves, found no imaginary mode at its own wavevectors."]}, "run_times": {"this_property": ["Drawing of randomly displaced supercells: 1 s on 4 vCPUs (AMD EPYC).", "r²SCAN+rVV10 single point, 214 runs: from 9 s (20 atoms, 9 k-points) to 68 s (30 atoms, 12 k-points) on 4 vCPUs, summing to 80 min.", "r²SCAN+rVV10 single point, 8 runs: from 7 s (30 atoms, 8 k-points) to 14 s (30 atoms, 2×2×2 k-mesh) on 16 vCPUs, summing to 89 s.", "r²SCAN DFPT permittivity and Born charges with their ground state (5 atoms, 120 k-points, 360-point k-mesh for the density and further k-points of its own for the field's response): 64 s on 4 vCPUs (Intel Xeon 6975P-C).", "phono3py and FourPhonon, phonon Boltzmann transport with three-phonon scattering and randomly sampled four-phonon processes, after a fit of force constants to given forces (5 atoms, 3,094 three-phonon q-points): 5.8 min on 16 vCPUs (Intel Xeon).", "Together these used 7.3 vCPU-hours."]}}